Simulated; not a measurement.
{"formula": "LaCuOSe", "space_group": "P4/nmm", "property": "orbital make-up of the electronic states", "method": {"name": "r²SCAN, with Löwdin's projections of the states", "program": "our DFT code", "known_error": "In our tests on 61 crystals, our DFT code and VASP agreed within 0.05 eV on a centre and 1 point on a share nine times in ten, but another choice of orbitals often changes a share by 10 to 60% of itself, and typically moves a centre by 0.1 eV, or by 0.3 for an early metal's d and 0.7 for a metal's p."}, "notes": ["Our DFT code projects the states on free atoms' orbitals, made orthogonal by Löwdin's method, and our own script averages over energy, so counts and shares are approximate.", "A shell's centre is the mean energy of the middle 80% of its filled states, over all its element's atoms, and its marks are the means around their 10% and 90% points. Its count includes its share of the bonds, so a formally empty shell has one too.", "What a shell has below the lowest energy that is counted, as in the 2s bands of N, O and F, is left out, so its count can be short.", "Energies are from the valence-band top, and states are counted down to −12 eV. A shell may have gaps between its marks, so its centre is a mean and needn't be a level. Weight in a distant band can pull a mark far out, and the centre too.", "The shares of the highest filled and the lowest empty state are means over any states that are degenerate with them. Those within 0.3 eV can differ, since a flatter band nearby can outweigh that state.", "The rest of the states lies in shells that aren't named, such as most elements' outer s, or in no orbital, as between the atoms. Most metals' empty p shells aren't projected on, so their neighbours' counts and shares take in part of that weight.", "The d shell of La is wide enough to take in part of the neighbours' states, so its weight in the filled states can be too high.", "The f shell of La is empty in the free atom, so its count is mixed in from other states, and its weight in the filled states depends much on the projection.", "r²SCAN puts the empty f levels of La too low, so their share of the lowest empty states can be too high.", "These states are calculated without spin–orbit coupling, which would split Se 4p.", "The remaining notes are on the crystal's structure and ground state.", "r²SCAN puts Cu's and Ag's filled d levels too high, so such a compound's gap is typically 0.6 to 1.1 eV too narrow, and can close."], "structure": {"origin_choice": 2, "cell": {"a": 4.057, "c": 8.819}, "sites": [["La", "2c", 0.25, 0.25, 0.3597], ["Cu", "2a", 0.75, 0.25, 0], ["O", "2b", 0.75, 0.25, 0.5], ["Se", "2c", 0.25, 0.25, 0.8331]], "relaxed_in": "r²SCAN", "starting_structure": "a measured one from the Crystallography Open Database"}, "values": {"filled_shells": {"La 5d": {"electrons_per_atom": 1.3, "centre_eV": -4.03, "lower_mark_eV": -5.1, "upper_mark_eV": -1.9}, "La 4f": {"electrons_per_atom": 0.2, "centre_eV": -3.06, "lower_mark_eV": -4.3, "upper_mark_eV": -0.9}, "Cu 3d": {"electrons_per_atom": 9.8, "centre_eV": -2.09, "lower_mark_eV": -3.7, "upper_mark_eV": -0.9}, "O 2p": {"electrons_per_atom": 4.7, "centre_eV": -3.66, "lower_mark_eV": -4.6, "upper_mark_eV": -2.8}, "Se 4p": {"electrons_per_atom": 4.8, "centre_eV": -3.61, "lower_mark_eV": -5.5, "upper_mark_eV": -0.7}}, "shares_within_0.3_eV_of_the_valence_band_top_percent": {"Se 4p": 47, "Cu 3d": 44, "La 5d": 3, "O 2p": 2, "La 4f": 2, "the rest": 2}, "shares_within_0.3_eV_of_the_conduction_band_bottom_percent": {"La 5d": 38, "La 4f": 32, "Cu 3d": 3, "Se 4p": 2, "the rest": 25}, "shares_of_the_highest_filled_state_percent": {"Se 4p": 52, "Cu 3d": 41, "O 2p": 4, "La 5d": 2, "La 4f": 1, "the rest": 1}, "shares_of_the_lowest_empty_state_percent": {"La 5d": 37, "La 4f": 26, "Cu 3d": 5, "the rest": 31}}, "ground_state": {"method": "r²SCAN", "program": "our DFT code", "energy_above_hull_meV_per_atom": 0, "magnetic_order": "none"}, "run_times": {"this_property": ["Our DFT code, r²SCAN single point with density of states (8 atoms, 108 k-points, 1,372-point k-mesh for the density of states): 5 s on 16 vCPUs (AMD EPYC)."]}}